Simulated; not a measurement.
{"formula": "Na2Mn(SO4)2", "space_group": "C2/c", "property": "magnetic ground state among collinear orders", "method": {"name": "r²SCAN+U (U = 1.7 eV on Mn)", "program": "dft", "known_error": "On oxides and halides with a U in our tests, it told rightly whether a magnet has a net moment or is an antiferromagnet in 158 of 184, missed measured ordered moments by 0.3 μB on average, and gave an order to 10 of 11 that really have none. Its competing phases and elements may have used one too. Put on one zero, their energies agreed within 0.13 meV per atom in nine of ten, but about one magnetic run in fifty ended in another state."}, "notes": ["The moments are spins alone, and a site's is that within a sphere whose radius is about 0.4 of its atom's shortest bond.", "In our tests on oxides of divalent Mn or Ni, the gap in r²SCAN with a U was mostly too narrow, by up to 1.8 eV."], "caution": "Some of these results are doubtful; see the notes after them.", "structure": {"cell": {"a": 10.065, "b": 8.132, "c": 8.676, "beta": 116.68}, "sites": [["Na", "8f", 0.137, 0.0531, 0.4404], ["Mn", "4e", 0, 0.5789, 0.25], ["S", "8f", 0.1901, 0.2866, 0.1872], ["O", "8f", 0.1111, 0.1278, 0.1409], ["O", "8f", 0.1463, 0.3951, 0.0357], ["O", "8f", 0.1464, 0.2387, 0.731], ["O", "8f", 0.1543, 0.3689, 0.3173]], "relaxed_in": "r²SCAN+U (U = 1.7 eV on Mn)", "starting_structure": "a calculated one from the Materials Project"}, "values": {"magnetic_order": "antiferromagnetic", "kind_of_order_is_decided_in_this_method": true, "net_moment_μB_per_formula_unit": 0.0, "site_moments_μB": {"Mn": [4.28, -4.28]}, "list_of_orders": [{"order": "the ground state's order (spins opposed in none of the Mn–Mn pairs at 4.52 Å and all at 5.68 Å)", "energy_meV_per_magnetic_atom": -3.3}, {"order": "spins opposed in half of the Mn–Mn pairs at 4.52 Å and all at 5.68 Å", "energy_meV_per_magnetic_atom": -2.6}, {"order": "spins opposed in half of the Mn–Mn pairs at 4.52 Å and half at 5.68 Å", "energy_meV_per_magnetic_atom": -2.5}, {"order": "spins opposed in all of the Mn–Mn pairs at 4.52 Å and all at 5.68 Å", "energy_meV_per_magnetic_atom": -1.9}, {"order": "parallel spins", "energy_meV_per_magnetic_atom": 0}]}, "ground_state": {"method": "r²SCAN+U", "program": "dft", "energy_above_hull_meV_per_atom": 1}, "notes_on_the_results": {"notes": ["By their coarse meshes of k-points, the list's energies can be several meV off.", "Spins are parallel out to 4.52 Å, and opposed in all of the Mn–Mn pairs at 5.68 Å and in all at 6.47 Å. The spins form alternating (100) layers, 4.5 Å apart.", "This is the lowest state found from ten collinear starts. The list's distances and energies, per Mn, are from rougher runs with fewer k-points, on the structure relaxed from parallel spins. With the full k-points, and relaxed only where that promised a gain, this state lies 3.3 meV per Mn below parallel spins. Relaxing this order promised next to no gain, so its structure is the one to which the parallel start relaxed. The list leaves out further states, from −1.8 up."]}}